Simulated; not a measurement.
{"formula": "Sc8AsSe3S4", "space_group": "R-3m", "property": "plasma frequency and Fermi velocity", "method": {"name": "r²SCAN", "program": "The DFT code and BoltzTraP2 26.3.1", "known_error": "In our tests on 28 metals, its plasma frequencies missed the measured ones by 13% in the median and were mostly too high, most of all in the magnets Fe and FeSn, at 1.7 and 2.6 times the measured."}, "notes": ["BoltzTraP2 interpolated the bands from 489 irreducible k-points. The sums over the Fermi surface are at 300 K, without spin–orbit coupling. The plasma frequency is Drude's, unscreened. All electrons are taken to have one mean free path λ, which isn't calculated. Correlations that make electrons heavier are left out."], "values": {"plasma_frequency_eV": 3.65, "rms_fermi_velocity_1e5_m_per_s": 4.47, "resistivity_times_mean_free_path_1e-16_ohm_m2": 18.1, "lowest_plasma_frequency_eV": 3.14, "highest_plasma_frequency_eV": 3.89, "resistivity_times_mean_free_path_along_best_axis_1e-16_ohm_m2": 16.2, "resistivity_times_mean_free_path_along_worst_axis_1e-16_ohm_m2": 23.8}, "structure": {"cell": {"a": 7.538, "c": 18.553}, "sites": [["Sc", "6c", 0, 0, 0.2403], ["Sc", "18h", 0.1614, 0.8386, 0.0898], ["As", "3a", 0, 0, 0], ["Se", "9e", 0.5, 0, 0], ["S", "3b", 0, 0, 0.5], ["S", "9d", 0.5, 0, 0.5]], "relaxed_in": "r²SCAN", "starting_structure": "a calculated one from the Alexandria database"}, "ground_state": {"method": "r²SCAN", "program": "dft", "energy_above_hull_meV_per_atom": 32, "magnetic_order": "none"}, "notes_on_the_results": {"notes": ["The plasma frequency is 3.89 eV in the ab plane and 3.14 along c, with a root mean square of 3.65. On their own k-mesh, these sums have 0.49 states per eV and atom at the Fermi level.", "The resistivity times λ is 16.2 × 10⁻¹⁶ Ω m² in the ab plane and 23.8 along c, with a harmonic mean of 18.1."]}, "run_times": {"this_property": ["r²SCAN single point with band energies, 7 runs (16 atoms, 196 k-points): from 9 s (bands at 32 k-points) to 51 s (bands at 320 k-points) on 16 vCPUs (AMD EPYC), summing to 3.7 min.", "BoltzTraP2, band interpolation and Boltzmann transport, 4 runs (16 atoms): from 3 s (9 bands, 32 irreducible k-points) to 5 s (8 bands, 489 irreducible k-points) on 4 vCPUs (AMD EPYC), summing to 15 s.", "Together these used 60 vCPU-minutes."]}}